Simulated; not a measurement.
{"formula": "Y2(CN2)3", "space_group": "C2/m", "property": "surface energy and band edges", "of": {"face": "(1 1 0)", "termination": "CN2, with Y at 0.70 Å beneath it as cut"}, "method": {"name": "r²SCAN on a slab, with HSE06 for the band edges that are marked so", "program": "dft", "known_error": "In our tests on ten faces, ionisation energies were on average 0.4 eV off in HSE06 and 0.8 in r²SCAN, and up to 1.1 and 1.7 too low (MgO), and seven faces' affinities 0.3 and 0.4 eV off on average, and up to 0.9 and 1.2; the surface energy is untested."}, "notes": ["The cut breaks 10.4 Y–N (2.43 to 2.44 Å) bonds per nm², for the two new faces together.", "The slab is bare and stoichiometric. A learned potential (PET-OMat) chose its cut and starting positions, from which r²SCAN relaxed it, with its middle held. A reconstruction may have been missed.", "The remaining notes are on the crystal's structure and ground state.", "The gap in r²SCAN is typically 20 to 30% too narrow, by our tests."], "values": {"surface_energy_J_per_m2": 0.74, "ionisation_energy_eV": 5.92, "electron_affinity_eV": 3.14, "ionisation_energy_hse06_eV": 6.43, "electron_affinity_hse06_eV": 2.86, "gap_at_face_eV": 2.78, "tensile_surface_stress_averaged_over_directions_N_per_m": -0.1, "outer_atoms_move_out_from_slab_middle_A": {"N": {"least": -0.19, "greatest": -0.04}, "C": -0.1}}, "structure": {"cell": {"a": 14.299, "b": 3.779, "c": 5.219, "beta": 95.94}, "sites": [["Y", "4i", 0.1342, 0, 0.5704], ["C", "2a", 0, 0, 0], ["C", "4i", 0.3284, 0, 0.9057], ["N", "4i", 0.0119, 0, 0.2354], ["N", "4i", 0.31, 0, 0.6682], ["N", "4i", 0.3434, 0, 0.1376]], "relaxed_in": "r²SCAN", "starting_structure": "a calculated one from the Materials Cloud three-dimensional crystals database, as copied in the data set Massive Atomic Diversity", "slab": {"atoms": 55, "thickness_A": 18.3, "surface_cell": {"a": 5.22, "b": 7.39, "gamma": 95.7}}}, "ground_state": {"method": "r²SCAN", "program": "dft", "energy_above_hull_meV_per_atom": 0, "magnetic_order": "none"}, "run_times": {"this_property": ["The learned potential PET-OMat, first guess at the structure, which DFT may not use (11 atoms): 13 s on 4 vCPUs (AMD EPYC).", "The learned potential PET-OMat, screening and relaxations of candidate slabs, 3 runs (at most 128 atoms): from 78 s (1 face) to 8.4 min (14 faces) on 16 vCPUs (AMD EPYC), summing to 11 min.", "r²SCAN relaxation in a fixed cell, 6 runs (cell with vacuum): from 12 s (22 atoms, 20 k-points, 4 steps) to 5.3 min (99 atoms, 8 k-points, 10 steps) on 16 vCPUs (AMD EPYC), summing to 9.4 min.", "r²SCAN single point, 7 runs: from 6 s (11 atoms, 84 k-points) to 66 s (66 atoms, 3 k-points, cell with vacuum) on 4 vCPUs (AMD EPYC), summing to 3.4 min.", "r²SCAN single point, 5 runs (cell with vacuum): from 6 s (33 atoms, 24 k-points) to 95 s (99 atoms, 8 k-points) on 16 vCPUs (AMD EPYC), summing to 2.8 min.", "r²SCAN single point with band energies, 3 runs (cell with vacuum): from 11 s (33 atoms, 24 k-points, bands at 33 k-points) to 4.2 min (99 atoms, 8 k-points, bands at 22 k-points) on 16 vCPUs, summing to 5.5 min.", "r²SCAN single point with band energies, 2 runs (11 atoms, bands at 1 k-point): 3 s (48 k-points) and 9 s (72 k-points) on 4 vCPUs (AMD EPYC).", "HSE06 single point with band energies (11 atoms, 72 k-points, bands at 3 k-points): 27 s on 16 vCPUs (AMD EPYC).", "HSE06 single point, 3 runs (cell with vacuum): from 37 s (22 atoms, 12 k-points) to 3.8 min (66 atoms, 3 k-points) on 16 vCPUs (AMD EPYC), summing to 6.4 min.", "Together these used 9.9 vCPU-hours.", "These runs were for 3 cuts of its faces together."]}}